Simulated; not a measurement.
{"material": "amorphous Mo₅₄B₄₀W₆", "nominal_atomic_percent": {"B": 40.0, "Mo": 54.0, "W": 6.0}, "how_its_cells_were_made": "The learned potential PET-MAD-S 1.6 cooled 6 melts of about 100 atoms (starting temperature 3600 to 4100 K) at 100 to 110 K/ps, with its pressure corrected to DFT's, to 45% of their starting temperature, and then to 300 K in a few ps. VASP, in r²SCAN at one k-point, without spin, then relaxed each glass's atoms and volume at 0 K. So fast a quench leaves more disorder than a real glass has, and the composition may really crystallise or unmix.", "cell": "Number 4 of 6. One cell's values scatter about the glass's.", "atoms_in_the_cell": {"B": 40, "Mo": 54, "W": 6}, "structure": {"method": "A learned potential's quench, relaxed in r²SCAN by VASP.", "cubic_cell_side_angstrom": 10.627, "positions_angstrom": {"B": [[9.02, 2.95, 4.08], [10.21, 3.32, 5.39], [4.43, 5.93, 0.63], [8.2, 10.54, 4.12], [8.3, 10.61, 8.58], [8.46, 1.65, 8.19], [5.55, 9.21, 5.44], [9.65, 5.99, 8.57], [1.46, 10.43, 3.55], [2.5, 4.06, 3.28], [4.84, 4.68, 8.29], [8.37, 7.96, 1.86], [2.89, 0.35, 8.06], [10.58, 9.67, 0.41], [7.91, 1.6, 4.63], [8.37, 8.98, 8.03], [6.41, 4.76, 4.53], [6.17, 10.13, 0.15], [1.19, 6.9, 6.29], [0.02, 6.45, 5.01], [4.72, 8.69, 7.01], [9.14, 9.42, 5.09], [8.5, 5.44, 7.29], [0.07, 2.98, 10.02], [9.27, 0.34, 0.97], [5.4, 2.76, 10.62], [3.01, 10.43, 2.22], [10.09, 8.1, 0.97], [1.19, 0.44, 8.06], [6.59, 6.4, 4.72], [3.35, 7.36, 3.18], [3.91, 9.39, 8.56], [0.58, 6.76, 0.61], [6.63, 3.06, 1.17], [3.87, 7.42, 1.43], [3.88, 1.85, 5.25], [8.03, 4.09, 0.84], [2.98, 0.82, 0.72], [3.7, 2.39, 0.38], [4.83, 2.26, 3.68]], "Mo": [[3.56, 4.35, 9.9], [5.92, 0.37, 4.18], [7.01, 7.73, 6.48], [1.99, 0.61, 5.94], [7.35, 10.28, 2.0], [0.63, 8.68, 4.84], [10.17, 1.04, 4.75], [5.08, 1.08, 1.65], [4.1, 9.33, 0.31], [7.74, 5.8, 2.62], [4.58, 0.93, 9.49], [0.0, 7.94, 9.3], [4.5, 7.08, 5.43], [2.16, 6.06, 4.45], [6.16, 2.77, 8.4], [8.4, 9.23, 10.43], [4.67, 0.27, 6.77], [8.64, 5.34, 4.99], [4.39, 3.78, 1.93], [5.96, 2.41, 5.83], [8.8, 6.36, 0.21], [8.81, 3.86, 9.12], [2.7, 1.77, 3.38], [1.78, 8.53, 1.97], [1.9, 9.94, 9.85], [6.29, 4.92, 10.36], [0.99, 4.98, 9.47], [7.63, 6.93, 8.79], [9.27, 2.41, 1.83], [1.86, 3.31, 5.48], [7.39, 1.34, 10.38], [2.02, 2.02, 9.53], [6.87, 3.11, 3.33], [0.26, 2.47, 7.52], [7.61, 0.04, 6.36], [2.6, 7.17, 9.98], [10.09, 0.88, 9.62], [9.81, 9.59, 2.77], [4.25, 4.14, 4.77], [3.55, 2.86, 7.37], [1.69, 3.15, 1.28], [4.79, 7.0, 8.5], [0.11, 5.02, 6.86], [6.23, 9.46, 8.69], [6.28, 7.67, 0.82], [2.27, 8.62, 7.26], [10.27, 4.58, 1.03], [8.34, 3.03, 6.45], [10.11, 10.26, 7.08], [0.86, 0.73, 1.56], [4.87, 8.95, 2.84], [0.24, 4.24, 3.53], [3.24, 9.28, 4.66], [2.31, 5.75, 1.71]], "W": [[7.33, 8.38, 3.94], [10.23, 6.8, 2.83], [2.88, 5.56, 7.22], [5.18, 6.11, 2.85], [6.29, 5.12, 6.81], [9.66, 7.56, 6.78]]}}, "density": {"method": "The volume that VASP's r²SCAN gave after the learned potential's quench.", "known_error": "Against 31 measured amorphous metals it was 3% high on average, and its root-mean-square error in a change was 9%.", "g_per_cm3": 9.29}, "resistivity": {"method": "Calculated by the Kubo–Greenwood formula, in r²SCAN without spin, by our plane-wave PAW DFT code, at 500 eV on a shifted 3×3×3 mesh. The formula's delta function is broadened to a half-width of 0.1 eV at 1/e of its height. The conductivity is averaged over the axes. The structure is VASP's relaxed one, with no thermal motion, so the temperature enters only by the Fermi function. Spin–orbit coupling, localisation beyond the cell, and a real sample's impurities, voids and surfaces are left out.", "known_error": "It narrowly missed our bar on 93 measured amorphous metals with under 40% of Mn, Fe and Co. It was about 10% low on average, and the root-mean-square error of the logarithm was 26% (32% among films), against 53% for one constant. By a split made afterwards, the 71 that are based on transition metals give 21% against 28%, with 83% of clearly different pairs in the right order, where our bar is 85%. All ten that measure over 300 µΩ cm came out at 0.4 to 0.7 of that. Only one of the 93 held nitrogen, and none was a boride or phosphide of an early transition metal.", "at_300_k_microohm_cm": 161.0, "at_other_broadenings_microohm_cm": {"0.05 eV": 151.0, "0.2 eV": 153.0, "0.4 eV": 139.0}, "notes_on_the_results": {"cautions": ["Among the checked alloys that were calculated at 100 to 200 µΩ cm, one constant did as well as this method (22%), so a small difference from another such alloy may not be real."]}}, "density_of_states": {"method": "Our sums over the same levels, in r²SCAN without spin, by our plane-wave PAW DFT code, each broadened by exp(−x²/s²) with s = 0.15 eV, and counting both spins.", "known_error": "It wasn't checked against measurements. A measured Sommerfeld coefficient is larger than the bare one, by the electrons' coupling to vibrations and spins.", "at_the_fermi_level_per_ev_and_atom": 0.47}, "run_times": ["r²SCAN ground state and Kubo–Greenwood sums in our DFT code (100 atoms): 126 s on 16 vCPUs (AMD EPYC)."]}